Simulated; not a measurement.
{"defect": "a vacancy of O", "passivant": "N", "place": "1.8 Å into the amorphous La₂O₃ from interface 1, amorphous La₂O₃ under amorphous SiO₂", "stack": "amorphous La₂O₃ on amorphous SiO₂", "series": ["the passivants of one O vacancy (at O45, a vacancy of O) in a stack of amorphous La₂O₃ on amorphous SiO₂, by the passivant"], "model": "The clean cell has 195 atoms and is 11.0 × 11.0 Å in the plane. It repeats 13 Å of amorphous La₂O₃ and 13 Å of amorphous SiO₂, with no vacuum. The periodic stack has 13 Å of amorphous La₂O₃ and 13 Å of amorphous SiO₂, with two abrupt interfaces and no hydrogen. Both glasses were melted and quenched together, with walls to keep their cations from mixing, on the learned potential NEP89, and then annealed on the learned potential PET-MAD, while a restraint kept the layers from polarising along the normal. This one was chosen from 8 that r²SCAN relaxed, by their energies, gaps, built-in fields and odd coordinations. r²SCAN aged it by keeping whichever of 280 local disturbances lowered it, and relaxed its atoms and its period at a fixed area. It is one model of many possible local structures.", "method": "Plane-wave PAW DFT in our DFT code, with waves that fade out about a cutoff of 510 eV and end at 561, the one k-point (¼, ¼, ¼) and 0.01 eV of Gaussian smearing. The meta-GGA r²SCAN and the screened hybrid HSE06 each relaxed all the atoms, at a fixed lattice. The learned potential PET-MAD, which knows no charge, relaxed 40 starts of the bare defect and 46 with the passivant, and proposed their forms. Rough neutral single points, and then the relaxed states' orbitals, suggested which charges could be stable with the Fermi level between about -1.6 and 5.4 eV on HSE06's scale below. No charge past ±4 was tried, nor past ±2 in a cell that differs from the clean one only by an O atom or an added H. This case is an exception, as its search went on to +5. r²SCAN relaxed the likeliest forms, and any that were built by rule, with the charge +2, +1, 0 or −1 when bare and +5, +4, +3, +2, +1, 0 or −1 with the passivant. In each charge that the bare defect or the passivated one held, it also relaxed any new form among the lowest two that another learned potential found from those forms and 32 or more distortions. For the bare and the passivated defect that search had two rounds, whose starts and forms are counted together, repeats included. The second had more and other distortions, and handed up to twice as many forms to r²SCAN. In the end, in the model of the images, one Gaussian and its dipole were replaced, unless that gave a lower energy, by three Gaussian charges of either sign, at the defect's centre and 4 Å above and below it, which add up to its own and are fitted to the far atoms' potential. The forms were then ranked again. HSE06 relaxed the lowest of them, and further starts. Each charge's lowest state was then solved again with a free spin and a search for lower electronic states. A charge counts only if it stays at the defect, and its periodic images are removed by this study's own solution of Komsa and Pasquarello's model for layered dielectrics. The single points are only of the charges that HSE06 holds. So small a cell can't show a shallow level. A layer's band edges are calculated apart, in the same functional on a k-mesh, and lined up by the potential at its inner atoms. They are the bulk material's, and lack a thin layer's confinement, though a monolayer's are those of the lone sheet. A crystal's have r²SCAN's shift from spin–orbit coupling, which nothing else has, and a glass's lie in the tails of its bands. No energy has vibrations or temperature.", "known_errors": "Against 10 measured activation energies of H₂'s reaction with dangling bonds and of the H's loss, with zero-point terms, HSE06 was 0.35 eV off on average (16% of their size). That missed our marks, but beat predicting no change between like cases. The others' mean misses were: HISS 0.36 eV (17%), r²SCAN 0.39 eV (18%). At the Si and Ge of a channel, its barriers counted from H₂ in the gas were on average 0.33 eV too low (21%), and its energies to free an H atom 0.48 eV too high (18%). Some of the measured barriers count from H₂ dissolved in the oxide, which could move that first error by 0.1 eV (6%) either way. Those are all in Si, SiGe, SiC or SiO₂, and no other material's, passivant's or step's energy was checked. r²SCAN's anharmonic X–H stretches were on average 2.6% from 12 measured ones, some of them on free surfaces. That failed our check, as it did no better between like cases than predicting no change. Against 10 measured levels of dangling bonds at Si and SiC under SiO₂, HSE06 was 0.58 eV off on average (28% of the gap). That failed our check, as it did no better between like cases than predicting no change. On Si its +1/0 levels were on average 0.31 eV too low (28%), and its 0/−1 levels 0.13 eV too high (12%). On SiC those of a C adatom over a second-layer C, which may not be the measured centre, were 2.01 eV too high (62%). Against 46 measured levels of main-group defects in bulk crystals, placed in the middle of such stacks' channels, HSE06 gave a value for 43, and was 0.13 eV off on average (7% of the gap). That missed our marks, but beat predicting no change between like cases. Against 24 measured levels of transition metals placed likewise, HSE06 was 0.18 eV off on average (13% of the gap). That passed our check. Against 9 measured levels in insulators, which are less surely assigned, HSE06 gave a value for 7, and was 0.54 eV off on average (8% of the insulator's calculated gap), mostly too low. That missed our marks, but beat predicting no change between like cases. Against 36 measured valence offsets at insulators, HSE06 was 0.73 eV off on average (36% of their size), mostly too low. That missed our marks, but beat predicting no change between like cases. HSE06's isotropic hyperfine couplings were a median of 22% from 9 measured ones. That missed our marks, but beat predicting no change between like cases. A 4×4 k-mesh moved r²SCAN's formation energies of seven defects by up to 0.03 eV (about 1%) in a stack on Si that is 12 Å wide, and a Si vacancy's by 0.18 eV (about 5%) in one of 11 Å. The search for forms had one round unless the method says two, and it can miss a lower one, above all in a glass. After one round, a harder search put some charge over 0.1 eV lower in r²SCAN in 18 of 70 random defects, by 0.55 eV on average (19% of those formation energies) and up to 1.3. After two, a third round did so in 8 of 50 others, by 0.47 eV on average (23% of those formation energies) and up to 1.0. A state with fewer than two unpaired electrons had our DFT code's light search for lower electronic states, and its standard one lowered none of 180 such states. In 139 defects, VASP's r²SCAN levels on the same structures differed by 0.02 eV on average (0.8% of the first layer's HSE06 gap). In 73 cases drawn at random, a wider search from another seed found a passivated form over 0.1 eV lower in r²SCAN for 21, by up to 3.44 eV (74% of its binding energy). In 69 cases, VASP's r²SCAN binding energy on the same structures differed by 0.03 eV on average (0.5%).", "notes": ["In HSE06's charge +5 the passivant has left the vacancy's neighbours, and bonds only to O142 and O126. The vacancy has itself moved or spread, so that charge's energies and levels include a rearrangement, which the bare defect's may lack. ", "In HSE06's charge +4 the passivant has left the vacancy's neighbours, and bonds only to O142 and O126. The vacancy has itself moved or spread, so that charge's energies and levels include a rearrangement, which the bare defect's may lack. ", "Where a charge has rebonded, that goes into its binding and reaction energies too.", "Bare: In r²SCAN the search found a lower electronic state for charge 0, whose energy is given without a relaxation of its own.", "Bare: In HSE06's charge +2 every held start rebonded, so that the defect left the site at which it was made, or spread into the glass. A level to a charge that stayed includes that rearrangement, which needn't be undone when the carrier returns.", "Bare: In r²SCAN charge +1 lies 0.52 eV lower, by its relaxation alone, once the defect has moved to a site nearby, which isn't counted here.", "Bare: In charge +2 and 0 the atoms ended in different forms in HSE06 and r²SCAN, so part of their difference is one of structure.", "Bare: No vacancy was annealed. An ionic glass can close up around an ionised one, so charge +2 may reach lower forms, which would raise its levels. In two bulk cells of amorphous IGZO, anneals gained 0.5 to 0.9 eV, though much of that may have been the glass's own ageing.", "Bare: A level within about 1 eV of an edge of amorphous La₂O₃ may be that of a carrier which the glass traps by itself, beside the defect.", "With the passivant: In HSE06's charge +5 every held start rebonded, so that the defect left the site at which it was made, or spread into the glass. A level to a charge that stayed includes that rearrangement, which needn't be undone when the carrier returns.", "With the passivant: In HSE06 these atoms have left their sites in the clean stack, by up to 2.4 Å: in charge +4, O126 and O142; in charge +3 and +2, O126; in charge +1, O142. The energies and levels of such a charge include that rearrangement.", "With the passivant: In charge +5 and +4 the atoms ended in different forms in HSE06 and r²SCAN, so part of their difference is one of structure.", "With the passivant: In HSE06's charge +4, +3, +2 and +1 the stack has rebonded well beyond the defect, and an atom over 5 Å away has moved by over 1 Å. Its energy and levels include that rearrangement.", "With the passivant: In HSE06 the far atoms' potential fits the model of charge +5, +4 and +3 poorly, so its correction is less sure.", "With the passivant: In charge +5 it lies 3.3 Å into the amorphous La₂O₃ from interface 1, amorphous La₂O₃ under amorphous SiO₂.", "With the passivant: In charge +4 it lies 3.0 Å into the amorphous La₂O₃ from interface 1, amorphous La₂O₃ under amorphous SiO₂.", "Bare: In HSE06's charge +2 the atoms that have moved or rebonded reach nearly or right across the cell, so that form may need its own periodic images. "], "conventions": "Edges, levels and orbitals count from each functional's own valence edge of amorphous La₂O₃, where that layer comes nearest to the bare defect. A built-in field makes that edge vary with depth, which moves any energy that changes the charge. A binding energy is what it takes to remove the passivant, and a reaction energy is negative where passivation gives energy off. An energy at an edge or at mid-gap has the Fermi level there in amorphous La₂O₃, and each defect in its lowest held charge. Atoms keep their numbers in the clean stack, added ones follow those, and z runs across the layers. Each near atom is at its periodic image nearest the defect, so a bond may cross the cell's edge. An IAO charge is an atom's charge in our DFT code's intrinsic atomic orbitals.", "band_edges_eV": {"HSE06": {"amorphous La₂O₃": {"valence": 0.0, "conduction": 4.72}, "amorphous SiO₂": {"valence": -2.08, "conduction": 5.39}}, "HISS": {"amorphous La₂O₃": {"valence": 0.0, "conduction": 5.35}, "amorphous SiO₂": {"valence": -2.36, "conduction": 6.18}}, "TASK": {"amorphous La₂O₃": {"valence": 0.0, "conduction": 4.85}, "amorphous SiO₂": {"valence": -2.14, "conduction": 6.35}}, "r²SCAN": {"amorphous La₂O₃": {"valence": 0.0, "conduction": 3.73}, "amorphous SiO₂": {"valence": -1.87, "conduction": 4.49}}}, "binding_energy_eV": {"against a free N atom": {"with both in charge +2": {"HSE06": 2.41, "HISS": 2.25, "r²SCAN": 2.39}, "with both in charge +1": {"HSE06": 4.7, "HISS": 4.54, "r²SCAN": 4.83}, "with both in charge 0": {"HSE06": 5.82, "HISS": 5.79, "r²SCAN": 5.99}, "at the valence edge": {"HSE06": 8.19, "HISS": 9.24, "r²SCAN": 5.14}, "at mid-gap": {"HSE06": 2.69, "HISS": 2.32, "r²SCAN": 3.21}, "at the conduction edge": {"HSE06": 8.54, "HISS": 8.47, "r²SCAN": 8.38}}}, "reaction_energy_at_mid-gap_eV": {"exchanging atoms with N₂ molecules": {"HSE06": 2.21, "HISS": 2.37, "r²SCAN": 1.58}, "from NH₃, giving off 3/2 H₂": {"HSE06": 3.32, "HISS": 3.59, "r²SCAN": 2.57}}, "effect on the gap of amorphous La₂O₃": {"bare, it has a deep level in the gap, with a charge that has rebonded; with the passivant, it has a deep level in the gap, with a charge that has rebonded, but in charge +5 and +4 the passivant has left the vacancy, though the search didn't reach charge +7, which may be lower": ["HSE06", "HISS", "TASK"], "bare, it has a deep level in the gap, with a charge that has rebonded; with the passivant, it has a deep level in the gap, but in charge +5 and +4 the passivant has left the vacancy, though the search didn't reach charge +7, which may be lower": ["r²SCAN"]}, "lowest_held_charges_as_the_Fermi_level_rises_through_that_gap": {"bare": {"HSE06": ["+2", "0"], "HISS": ["+2", "0"], "TASK": ["+2", "0"], "r²SCAN": ["+2", "0"]}, "passivated": {"HSE06": ["+5", "+4", "+2", "+1", "−1"], "HISS": ["+5", "+4", "+2", "+1", "−1"], "TASK": ["+5", "+4", "+1", "−1"], "r²SCAN": ["+5", "+4", "+1", "−1"]}}, "charge_transition_levels_eV": {"bare": {"+2/+1, which are never the lowest together in HSE06": {"HSE06": 4.37, "HISS": 4.89, "TASK": 4.23, "r²SCAN": 3.6}, "+2/0": {"HSE06": 4.25, "HISS": 4.78, "TASK": 4.13, "r²SCAN": 3.52}, "+1/0, which are never the lowest together in HSE06": {"HSE06": 4.13, "HISS": 4.67, "TASK": 4.03, "r²SCAN": 3.43}}, "passivated": {"+5/+4": {"HSE06": 1.83, "HISS": 2.13, "TASK": 1.19, "r²SCAN": 0.4}, "+4/+3, which are never the lowest together in HSE06": {"HSE06": 2.09, "HISS": 2.52, "TASK": 1.34, "r²SCAN": 1.24}, "+4/+2": {"HSE06": 1.97, "HISS": 2.43, "TASK": 1.37, "r²SCAN": 1.18}, "+4/+1": {"HSE06": 2.01, "HISS": 2.49, "TASK": 1.24, "r²SCAN": 1.17}, "+3/+2, which are never the lowest together in HSE06": {"HSE06": 1.85, "HISS": 2.34, "TASK": 1.4, "r²SCAN": 1.12}, "+2/+1": {"HSE06": 2.08, "HISS": 2.61, "TASK": 0.98, "r²SCAN": 1.16}, "+1/0, which are never the lowest together in HSE06": {"HSE06": 3.01, "HISS": 3.43, "TASK": 2.26, "r²SCAN": 2.27}, "+1/−1": {"HSE06": 2.5, "HISS": 3.05, "TASK": 1.78, "r²SCAN": 1.81}, "0/−1, which are never the lowest together in HSE06": {"HSE06": 2.0, "HISS": 2.67, "TASK": 1.3, "r²SCAN": 1.35}}}, "agreement_of_the_functionals": {"spread_of_the_binding_energy_at_mid-gap": "0.89 eV, or 33% of HSE06's binding energy", "all_give_the_reaction_with_the_elements_one_sign": true}, "bare_at_mid-gap_in_HSE06": [{"charge": "+2", "net_spin_moment_mu_B": 0, "atoms": [{"atom": "La36", "bonds_angstrom": {"O126": 2.27, "O157": 2.449, "O151": 2.453, "O181": 2.56, "O54": 2.633, "O70": 2.634, "O60": 2.756}, "iao_charge": 1.24, "iao_charge_in_the_clean_stack": 1.21}, {"atom": "La24", "bonds_angstrom": {"O48": 2.365, "O142": 2.369, "O131": 2.397, "O126": 2.473, "O187": 2.656, "O181": 2.816, "O62": 2.985}, "iao_charge": 1.2, "iao_charge_in_the_clean_stack": 1.19}, {"atom": "La34", "bonds_angstrom": {"O89": 2.323, "O190": 2.393, "O62": 2.475, "O63": 2.482, "O126": 2.491, "O64": 2.853}, "iao_charge": 1.19, "iao_charge_in_the_clean_stack": 1.2}, {"atom": "La31", "bonds_angstrom": {"O85": 2.272, "O142": 2.31, "O79": 2.503, "O158": 2.534, "O70": 2.747}, "iao_charge": 1.22, "iao_charge_in_the_clean_stack": 1.21}, {"atom": "La1", "bonds_angstrom": {"O70": 2.239, "O167": 2.293, "O64": 2.374, "O157": 2.432, "O84": 2.55}, "iao_charge": 1.15, "iao_charge_in_the_clean_stack": 1.08}, {"atom": "O126", "bonds_angstrom": {"La36": 2.27, "La24": 2.473, "La34": 2.491}, "bond_angles_degrees": [102.5, 106.9, 141.1], "iao_charge": -0.76, "iao_charge_in_the_clean_stack": -0.71}, {"atom": "La8", "bonds_angstrom": {"O132": 2.296, "O153": 2.323, "O81": 2.436, "O66": 2.443, "O178": 2.608, "O56": 2.837}, "iao_charge": 1.09, "iao_charge_in_the_clean_stack": 1.1}, {"atom": "O168", "bonds_angstrom": {"La12": 2.308, "La3": 2.407, "La11": 2.587}, "bond_angles_degrees": [94.4, 111.0, 135.4], "iao_charge": -0.77, "iao_charge_in_the_clean_stack": -0.77}], "distances_across_the_defect_angstrom": {"La36–La24": 3.7, "La24–La34": 3.99, "La24–La31": 4.15, "La36–La31": 4.2, "La36–La34": 4.49, "La34–La31": 4.67}, "new_bonds_angstrom": {"La2–O160": 2.95, "La8–O81": 2.44, "La14–O56": 2.9, "La14–O176": 3.14, "La18–O55": 2.99, "La20–O73": 2.57, "La24–O126": 2.47, "La31–O79": 2.5, "La34–O62": 2.48, "La36–O126": 2.27}, "broken_bonds_angstrom": {"La1–O126": 3.58, "La8–O168": 3.29, "La10–O81": 3.44, "La14–O79": 4.09, "La20–O126": 5.47, "La27–O55": 3.59, "La31–O126": 3.28, "La33–O81": 3.45}, "largest_move_of_a_host_atom_angstrom": {"within 5 Å": 2.99, "beyond": 1.14}, "included_correction_for_periodic_images_eV": 0.04}], "passivated_in_HSE06": [{"charge": "+5", "net_spin_moment_mu_B": 0, "atoms": [{"atom": "N196", "bonds_angstrom": {"O142": 1.229, "O126": 1.251}, "bond_angles_degrees": [115.9], "iao_charge": 0.31}, {"atom": "La1", "bonds_angstrom": {"O70": 2.269, "O167": 2.3, "O64": 2.313, "O157": 2.465, "O84": 2.554}, "iao_charge": 1.18, "iao_charge_in_the_clean_stack": 1.08}, {"atom": "O126", "bonds_angstrom": {"N196": 1.251, "La34": 2.646, "La36": 2.701}, "bond_angles_degrees": [86.4, 131.8, 140.9], "iao_charge": -0.36, "iao_charge_in_the_clean_stack": -0.71}, {"atom": "La3", "bonds_angstrom": {"O178": 2.285, "O195": 2.294, "O47": 2.304, "O168": 2.458}, "bond_angles_degrees": [85.4, 93.4, 96.3, 102.0, 114.9, 150.4], "iao_charge": 1.12, "iao_charge_in_the_clean_stack": 1.05}, {"atom": "O89", "bonds_angstrom": {"La17": 2.326, "La20": 2.425, "La34": 2.497}, "bond_angles_degrees": [97.1, 97.4, 165.5], "iao_charge": -0.76, "iao_charge_in_the_clean_stack": -0.66}, {"atom": "La8", "bonds_angstrom": {"O66": 2.29, "O132": 2.303, "O153": 2.47, "O178": 2.485, "O81": 2.499, "O56": 2.905}, "iao_charge": 1.1, "iao_charge_in_the_clean_stack": 1.1}, {"atom": "O168", "bonds_angstrom": {"La12": 2.314, "La3": 2.458, "La34": 2.474, "La19": 2.636}, "bond_angles_degrees": [97.0, 100.6, 101.4, 107.0, 115.0, 132.7], "iao_charge": -0.73, "iao_charge_in_the_clean_stack": -0.77}, {"atom": "O195", "bonds_angstrom": {"La3": 2.294, "La16": 2.471, "La22": 2.731, "La18": 2.84}, "bond_angles_degrees": [89.7, 92.6, 98.2, 99.3, 130.8, 134.9], "iao_charge": -0.77, "iao_charge_in_the_clean_stack": -0.72}], "new_bonds_angstrom": {"La5–O78": 3.15, "La6–O138": 2.86, "La8–O81": 2.5, "La9–O49": 2.79, "La11–O41": 2.7, "La11–O128": 3.06, "La13–O76": 2.65, "La13–O176": 2.65, "La14–O193": 2.56, "La17–O89": 2.33, "La18–O195": 2.84, "La19–O168": 2.64, "La19–O190": 2.6, "La20–O73": 2.43, "La23–O139": 2.48, "La24–O177": 2.35, "La28–O41": 2.49, "La31–O79": 2.47, "La31–O134": 2.39, "La32–O86": 3.0, "La34–O62": 2.69, "La34–O168": 2.47, "La36–O126": 2.7, "O126–N196": 1.25, "O142–N196": 1.23}, "broken_bonds_angstrom": {"La1–O126": 3.66, "La3–O89": 3.21, "La8–O168": 4.11, "La8–O195": 3.9, "La10–O195": 4.29, "La11–O168": 4.36, "La12–O134": 3.33, "La13–O41": 3.4, "La14–O76": 3.53, "La14–O79": 4.61, "La17–O48": 3.95, "La17–O142": 4.48, "La19–O177": 3.97, "La20–O126": 5.34, "La23–O81": 3.68, "La26–O193": 3.29, "La28–O177": 3.52, "La30–O51": 3.2, "La31–O126": 3.97, "La31–O142": 3.78, "La32–O139": 4.42, "La33–O41": 3.7, "La34–O64": 3.29}, "largest_move_of_a_host_atom_angstrom": {"within 5 Å": 2.7, "beyond": 1.78}, "localised_orbitals": [{"eV": 2.88, "spin": "both", "filling": 0.0, "share_on_the_near_atoms": 0.97, "largest_shares": {"N196": 0.45, "O142": 0.23, "O126": 0.21}}], "included_correction_for_periodic_images_eV": 0.44}, {"charge": "+4", "net_spin_moment_mu_B": 1, "atoms": [{"atom": "N196", "bonds_angstrom": {"O142": 1.321, "O126": 1.37, "La31": 2.898}, "bond_angles_degrees": [99.4, 109.2, 112.1], "iao_charge": 0.06}, {"atom": "La6", "bonds_angstrom": {"O76": 2.357, "O53": 2.396, "O188": 2.426, "O154": 2.452, "O39": 2.532, "O176": 2.82, "O138": 3.048}, "iao_charge": 1.28, "iao_charge_in_the_clean_stack": 1.23}, {"atom": "O137", "bonds_angstrom": {"La29": 2.328, "La16": 2.376, "La22": 2.562}, "bond_angles_degrees": [94.2, 98.6, 145.2], "iao_charge": -0.75, "iao_charge_in_the_clean_stack": -0.79}, {"atom": "La8", "bonds_angstrom": {"O132": 2.306, "O81": 2.33, "O153": 2.376, "O66": 2.54, "O178": 2.603, "O56": 2.689}, "iao_charge": 1.09, "iao_charge_in_the_clean_stack": 1.1}, {"atom": "O168", "bonds_angstrom": {"La12": 2.368, "La3": 2.488, "La19": 2.54, "La34": 2.568}, "bond_angles_degrees": [90.8, 100.6, 103.6, 104.7, 118.5, 131.1], "iao_charge": -0.75, "iao_charge_in_the_clean_stack": -0.77}, {"atom": "O195", "bonds_angstrom": {"La3": 2.239, "La16": 2.406, "La22": 2.503}, "bond_angles_degrees": [99.5, 103.0, 150.5], "iao_charge": -0.71, "iao_charge_in_the_clean_stack": -0.72}, {"atom": "La10", "bonds_angstrom": {"O87": 2.254, "O56": 2.321, "O86": 2.331, "O75": 2.37, "O178": 2.458}, "iao_charge": 1.06, "iao_charge_in_the_clean_stack": 1.1}, {"atom": "O81", "bonds_angstrom": {"La14": 2.322, "La8": 2.33, "La23": 2.399}, "bond_angles_degrees": [95.6, 126.0, 129.8], "iao_charge": -0.71, "iao_charge_in_the_clean_stack": -0.73}], "new_bonds_angstrom": {"La2–O160": 2.88, "La6–O176": 2.82, "La7–O166": 3.01, "La8–O81": 2.33, "La14–O176": 3.06, "La17–O89": 2.39, "La18–O55": 2.54, "La19–O168": 2.54, "La19–O190": 2.78, "La20–O73": 2.44, "La24–O177": 2.61, "La25–O64": 2.69, "La31–O79": 2.51, "La31–O134": 2.46, "La31–N196": 2.9, "La32–O86": 3.11, "La34–O62": 2.5, "La34–O168": 2.57, "La36–O126": 2.65, "La36–O142": 2.6, "O126–N196": 1.37, "O142–N196": 1.32}, "broken_bonds_angstrom": {"La6–O137": 3.28, "La8–O168": 4.09, "La8–O195": 3.43, "La10–O81": 3.65, "La10–O195": 3.82, "La11–O168": 3.96, "La14–O79": 4.37, "La17–O48": 3.3, "La17–O142": 4.52, "La19–O131": 3.86, "La19–O177": 3.59, "La20–O126": 4.93, "La27–O55": 3.96, "La27–O142": 3.72, "La31–O126": 3.64, "La31–O142": 3.37, "La33–O81": 3.77, "La34–O64": 4.5}, "largest_move_of_a_host_atom_angstrom": {"within 5 Å": 2.13, "beyond": 1.18}, "hirshfeld_spins": {"N196": 0.51, "O142": 0.23, "O126": 0.13}, "hyperfine_couplings_MHz": [{"atom": "O142", "isotope": "O-17", "isotropic": -24.1, "principal_values": [-104.4, 14.8, 17.2]}, {"atom": "N196", "isotope": "N-14", "isotropic": 32.2, "principal_values": [-3.8, -1.8, 102.2]}, {"atom": "O126", "isotope": "O-17", "isotropic": -12.6, "principal_values": [-58.8, 9.2, 11.6]}, {"atom": "La31", "isotope": "La-139", "isotropic": 21.2, "principal_values": [13.4, 13.5, 36.7]}], "localised_orbitals": [{"eV": 0.42, "spin": "up", "filling": 1.0, "share_on_the_near_atoms": 0.96, "largest_shares": {"N196": 0.44, "O142": 0.25, "O126": 0.19}}, {"eV": 3.5, "spin": "down", "filling": 0.0, "share_on_the_near_atoms": 0.95, "largest_shares": {"N196": 0.45, "O142": 0.19, "O126": 0.12}}], "included_correction_for_periodic_images_eV": 0.26}, {"charge": "+3", "net_spin_moment_mu_B": 2, "atoms": [{"atom": "N196", "bonds_angstrom": {"O126": 1.237, "La36": 2.724, "La24": 2.774, "La31": 3.16}, "bond_angles_degrees": [84.2, 95.1, 95.3, 96.1, 106.3, 158.5], "iao_charge": -0.12}, {"atom": "O126", "bonds_angstrom": {"N196": 1.237, "La1": 2.657, "La34": 2.797}, "bond_angles_degrees": [82.9, 130.8, 136.5], "iao_charge": -0.25, "iao_charge_in_the_clean_stack": -0.71}, {"atom": "La8", "bonds_angstrom": {"O132": 2.284, "O81": 2.352, "O153": 2.356, "O66": 2.502, "O178": 2.532, "O56": 2.726}, "iao_charge": 1.08, "iao_charge_in_the_clean_stack": 1.1}, {"atom": "O168", "bonds_angstrom": {"La12": 2.316, "La3": 2.417, "La34": 2.438}, "bond_angles_degrees": [94.7, 106.6, 113.6], "iao_charge": -0.75, "iao_charge_in_the_clean_stack": -0.77}, {"atom": "O195", "bonds_angstrom": {"La16": 2.309, "La3": 2.345, "La22": 2.411}, "bond_angles_degrees": [103.6, 109.1, 140.0], "iao_charge": -0.72, "iao_charge_in_the_clean_stack": -0.72}, {"atom": "La10", "bonds_angstrom": {"O87": 2.235, "O86": 2.325, "O56": 2.331, "O75": 2.379, "O178": 2.497}, "iao_charge": 1.07, "iao_charge_in_the_clean_stack": 1.1}, {"atom": "O81", "bonds_angstrom": {"La14": 2.32, "La8": 2.352, "La23": 2.361}, "bond_angles_degrees": [96.1, 120.5, 129.0], "iao_charge": -0.71, "iao_charge_in_the_clean_stack": -0.73}, {"atom": "La11", "bonds_angstrom": {"O88": 2.231, "O132": 2.308, "O73": 2.334, "O184": 2.407, "O58": 2.588}, "iao_charge": 1.01, "iao_charge_in_the_clean_stack": 1.02}], "new_bonds_angstrom": {"La2–O160": 2.93, "La7–O166": 2.92, "La8–O81": 2.35, "La14–O176": 2.99, "La18–O55": 2.84, "La20–O73": 2.57, "La24–N196": 2.77, "La25–O64": 2.66, "La31–O79": 2.43, "La31–N196": 3.16, "La34–O62": 2.55, "La34–O168": 2.44, "La36–N196": 2.72, "O126–N196": 1.24}, "broken_bonds_angstrom": {"La8–O168": 3.86, "La8–O195": 3.68, "La10–O81": 3.45, "La10–O195": 3.97, "La11–O168": 4.05, "La14–O79": 4.1, "La16–O87": 3.38, "La20–O126": 4.83, "La27–O55": 3.77, "La31–O126": 3.7, "La33–O81": 3.67, "La34–O64": 4.66}, "largest_move_of_a_host_atom_angstrom": {"within 5 Å": 2.23, "beyond": 1.12}, "hirshfeld_spins": {"N196": 1.1, "O126": 0.6}, "hyperfine_couplings_MHz": [{"atom": "O126", "isotope": "O-17", "isotropic": -26.9, "principal_values": [-58.2, -50.4, 27.9]}, {"atom": "N196", "isotope": "N-14", "isotropic": 19.0, "principal_values": [-15.5, 34.9, 37.7]}, {"atom": "La36", "isotope": "La-139", "isotropic": 6.3, "principal_values": [0.4, 1.6, 16.9]}, {"atom": "La34", "isotope": "La-139", "isotropic": -12.7, "principal_values": [-15.9, -14.1, -8.1]}], "localised_orbitals": [{"eV": -0.34, "spin": "up", "filling": 1.0, "share_on_the_near_atoms": 0.92, "largest_shares": {"N196": 0.47, "O126": 0.3}}, {"eV": 2.94, "spin": "down", "filling": 0.0, "share_on_the_near_atoms": 0.96, "largest_shares": {"N196": 0.49, "O126": 0.24, "La36": 0.08}}, {"eV": 3.58, "spin": "down", "filling": 0.0, "share_on_the_near_atoms": 0.96, "largest_shares": {"N196": 0.51, "O126": 0.26}}], "included_correction_for_periodic_images_eV": 0.15}, {"charge": "+2", "net_spin_moment_mu_B": 1, "atoms": [{"atom": "N196", "bonds_angstrom": {"O126": 1.328, "La24": 2.506, "La36": 2.523, "La34": 2.698, "La31": 3.184}, "iao_charge": -0.32}, {"atom": "O126", "bonds_angstrom": {"N196": 1.328, "La36": 2.535, "La1": 2.555, "La34": 2.677}, "bond_angles_degrees": [74.3, 76.6, 85.9, 130.5, 139.7, 143.5], "iao_charge": -0.37, "iao_charge_in_the_clean_stack": -0.71}, {"atom": "La8", "bonds_angstrom": {"O132": 2.289, "O153": 2.33, "O81": 2.367, "O66": 2.483, "O178": 2.529, "O56": 2.779}, "iao_charge": 1.07, "iao_charge_in_the_clean_stack": 1.1}, {"atom": "O168", "bonds_angstrom": {"La12": 2.293, "La3": 2.343, "La34": 2.562}, "bond_angles_degrees": [94.2, 106.3, 117.6], "iao_charge": -0.75, "iao_charge_in_the_clean_stack": -0.77}, {"atom": "O195", "bonds_angstrom": {"La16": 2.302, "La3": 2.373, "La22": 2.394}, "bond_angles_degrees": [102.8, 110.1, 141.8], "iao_charge": -0.72, "iao_charge_in_the_clean_stack": -0.72}, {"atom": "La10", "bonds_angstrom": {"O87": 2.237, "O56": 2.331, "O86": 2.335, "O75": 2.384, "O178": 2.479}, "iao_charge": 1.07, "iao_charge_in_the_clean_stack": 1.1}, {"atom": "O81", "bonds_angstrom": {"La14": 2.309, "La8": 2.367, "La23": 2.391}, "bond_angles_degrees": [95.9, 119.2, 127.7], "iao_charge": -0.72, "iao_charge_in_the_clean_stack": -0.73}, {"atom": "La11", "bonds_angstrom": {"O88": 2.23, "O132": 2.31, "O73": 2.322, "O184": 2.381, "O58": 2.626}, "iao_charge": 1.01, "iao_charge_in_the_clean_stack": 1.02}], "new_bonds_angstrom": {"La2–O160": 2.98, "La7–O166": 2.91, "La8–O81": 2.37, "La14–O176": 3.03, "La18–O55": 2.9, "La20–O73": 2.6, "La24–N196": 2.51, "La25–O64": 2.66, "La31–O79": 2.52, "La31–N196": 3.18, "La34–O62": 2.54, "La34–O168": 2.56, "La34–N196": 2.7, "La36–O126": 2.54, "La36–N196": 2.52, "O126–N196": 1.33}, "broken_bonds_angstrom": {"La8–O168": 3.9, "La8–O195": 3.64, "La10–O81": 3.4, "La10–O195": 3.89, "La11–O168": 4.09, "La14–O79": 4.04, "La16–O87": 3.35, "La20–O126": 4.99, "La27–O55": 3.74, "La31–O126": 3.63, "La33–O81": 3.61, "La34–O64": 4.52}, "largest_move_of_a_host_atom_angstrom": {"within 5 Å": 2.33, "beyond": 1.09}, "hirshfeld_spins": {"N196": 0.58, "O126": 0.28}, "hyperfine_couplings_MHz": [{"atom": "O126", "isotope": "O-17", "isotropic": -29.8, "principal_values": [-128.1, 16.9, 21.8]}, {"atom": "N196", "isotope": "N-14", "isotropic": 23.6, "principal_values": [-11.1, -7.2, 89.1]}, {"atom": "La1", "isotope": "La-139", "isotropic": 15.6, "principal_values": [11.6, 12.2, 23.1]}, {"atom": "La31", "isotope": "La-139", "isotropic": 9.4, "principal_values": [5.6, 5.8, 16.8]}], "localised_orbitals": [{"eV": 0.38, "spin": "up", "filling": 1.0, "share_on_the_near_atoms": 0.96, "largest_shares": {"N196": 0.51, "O126": 0.31}}, {"eV": 0.57, "spin": "up", "filling": 1.0, "share_on_the_near_atoms": 0.95, "largest_shares": {"N196": 0.51, "O126": 0.24}}, {"eV": 0.9, "spin": "down", "filling": 1.0, "share_on_the_near_atoms": 0.95, "largest_shares": {"N196": 0.52, "O126": 0.23}}, {"eV": 3.72, "spin": "down", "filling": 0.0, "share_on_the_near_atoms": 0.96, "largest_shares": {"N196": 0.5, "O126": 0.23}}], "included_correction_for_periodic_images_eV": -0.05}, {"charge": "+1", "net_spin_moment_mu_B": 0, "atoms": [{"atom": "N196", "bonds_angstrom": {"O142": 1.465, "La36": 2.32, "La24": 2.425, "La34": 2.67}, "bond_angles_degrees": [74.7, 75.5, 106.0, 106.5, 118.1, 164.6], "iao_charge": -0.49}, {"atom": "La8", "bonds_angstrom": {"O132": 2.254, "O153": 2.269, "O66": 2.403, "O81": 2.514, "O56": 2.86, "O195": 2.877, "O168": 2.921}, "iao_charge": 1.06, "iao_charge_in_the_clean_stack": 1.1}, {"atom": "O178", "bonds_angstrom": {"La3": 2.334, "La20": 2.441, "La10": 2.492, "La35": 2.586}, "bond_angles_degrees": [93.6, 101.6, 104.0, 105.8, 108.2, 137.9], "iao_charge": -0.72, "iao_charge_in_the_clean_stack": -0.75}, {"atom": "La10", "bonds_angstrom": {"O87": 2.297, "O86": 2.349, "O56": 2.418, "O178": 2.492, "O75": 2.534, "O195": 2.735}, "iao_charge": 1.1, "iao_charge_in_the_clean_stack": 1.1}, {"atom": "O81", "bonds_angstrom": {"La14": 2.307, "La8": 2.514, "La23": 2.525}, "bond_angles_degrees": [90.1, 118.5, 121.0], "iao_charge": -0.77, "iao_charge_in_the_clean_stack": -0.73}, {"atom": "La14", "bonds_angstrom": {"O81": 2.307, "O66": 2.348, "O139": 2.368, "O51": 2.469, "O76": 2.793, "O56": 2.803}, "iao_charge": 1.14, "iao_charge_in_the_clean_stack": 1.11}, {"atom": "O79", "bonds_angstrom": {"La27": 2.313, "La23": 2.454, "La35": 2.479, "La31": 2.646}, "bond_angles_degrees": [98.0, 101.6, 106.8, 115.3, 116.7, 117.0], "iao_charge": -0.73, "iao_charge_in_the_clean_stack": -0.71}, {"atom": "La17", "bonds_angstrom": {"O190": 2.252, "O146": 2.305, "O153": 2.372, "O89": 2.45, "O48": 2.606, "O54": 2.768}, "iao_charge": 1.09, "iao_charge_in_the_clean_stack": 1.1}], "new_bonds_angstrom": {"La2–O160": 2.91, "La7–O166": 3.0, "La8–O81": 2.51, "La14–O56": 2.8, "La17–O89": 2.45, "La18–O55": 2.76, "La19–O168": 2.69, "La24–N196": 2.43, "La25–O64": 2.67, "La31–O79": 2.65, "La34–O62": 2.39, "La34–O142": 2.7, "La34–N196": 2.67, "La35–O178": 2.59, "La36–N196": 2.32, "O142–N196": 1.47}, "broken_bonds_angstrom": {"La8–O178": 3.7, "La10–O81": 3.23, "La14–O79": 4.23, "La17–O142": 5.11, "La24–O62": 3.24, "La27–O55": 3.56, "La27–O142": 3.25, "La33–O58": 3.27, "La33–O81": 3.26, "La34–O64": 4.17}, "largest_move_of_a_host_atom_angstrom": {"within 5 Å": 1.78, "beyond": 1.15}, "localised_orbitals": [{"eV": 0.6, "spin": "both", "filling": 1.0, "share_on_the_near_atoms": 0.95, "largest_shares": {"N196": 0.51, "O142": 0.2}}, {"eV": 0.77, "spin": "both", "filling": 1.0, "share_on_the_near_atoms": 0.95, "largest_shares": {"N196": 0.53, "O142": 0.24}}], "included_correction_for_periodic_images_eV": -0.1, "near_atoms_angstrom": {"N196": [-0.16, -0.5, -0.45], "O142": [-0.68, -0.29, -1.81], "La36": [0.95, -1.3, 1.42], "La34": [-0.73, 2.11, -0.55], "O126": [1.79, 1.68, -1.47], "La24": [-2.29, -1.67, -0.52], "La31": [1.72, -0.7, -2.31], "O70": [2.9, -0.9, -0.12], "O63": [-1.61, 2.02, 1.78], "O181": [-1.4, -2.39, 1.95], "O62": [-3.03, 1.47, -0.68], "La1": [3.15, 1.4, 0.39], "O157": [2.39, 0.33, 2.58], "O54": [0.84, -3.77, 0.26], "O187": [-3.63, -1.14, 1.51], "O89": [-0.42, 3.36, -2.63], "O190": [-0.59, 4.41, 0.05], "O48": [-1.97, -4.0, -0.54], "O64": [2.7, 3.53, 1.33], "O79": [0.6, -1.88, -4.4], "La20": [1.84, 2.99, -3.54], "La3": [-1.77, 2.18, -4.18], "La27": [-1.69, -2.16, -4.27], "La17": [-0.13, -5.36, -1.78], "O178": [0.25, 2.44, -5.31], "O153": [-1.58, -4.54, -3.47], "La35": [0.78, 0.01, -6.0], "O168": [-3.57, 3.93, -3.44], "O146": [1.9, -5.41, -2.88], "La23": [1.94, -3.87, -4.89], "O195": [-2.58, 2.71, -6.3], "O66": [-2.42, -3.37, -6.16], "O87": [-0.63, 0.91, -7.8], "La8": [-1.99, 5.38, -5.43], "O81": [0.2, -4.88, -6.42], "O139": [0.62, -1.79, -7.85], "La10": [-0.24, 3.16, -7.64], "La14": [-0.93, -3.58, -7.95], "O76": [-2.43, -1.3, -8.53], "O132": [-4.13, 5.45, -6.14], "O75": [2.09, 3.26, -8.62], "O56": [-1.91, 4.81, -8.23], "O86": [-0.26, 3.15, -9.99], "O51": [-0.55, -3.96, -10.36]}}, {"charge": "0", "net_spin_moment_mu_B": 1, "atoms": [{"atom": "N196", "bonds_angstrom": {"La36": 2.406, "La24": 2.527, "La34": 2.588, "La31": 2.713}, "bond_angles_degrees": [98.5, 99.6, 104.1, 107.0, 110.1, 131.8], "iao_charge": -0.65}], "new_bonds_angstrom": {"La24–N196": 2.53, "La31–N196": 2.71, "La34–N196": 2.59, "La36–N196": 2.41}, "largest_move_of_a_host_atom_angstrom": {"within 5 Å": 0.21, "beyond": 0.06}, "hirshfeld_spins": {"N196": 0.74}, "hyperfine_couplings_MHz": [{"atom": "La24", "isotope": "La-139", "isotropic": 104.9, "principal_values": [80.3, 80.7, 153.9]}, {"atom": "N196", "isotope": "N-14", "isotropic": 13.8, "principal_values": [-22.0, -21.3, 84.5]}, {"atom": "La31", "isotope": "La-139", "isotropic": 40.8, "principal_values": [31.0, 31.2, 60.1]}, {"atom": "O126", "isotope": "O-17", "isotropic": -11.5, "principal_values": [-32.0, -1.3, -1.1]}], "localised_orbitals": [{"eV": 0.11, "spin": "up", "filling": 1.0, "share_on_the_near_atoms": 0.84, "largest_shares": {"N196": 0.6}}, {"eV": 0.21, "spin": "up", "filling": 1.0, "share_on_the_near_atoms": 0.83, "largest_shares": {"N196": 0.56}}, {"eV": 0.5, "spin": "down", "filling": 1.0, "share_on_the_near_atoms": 0.91, "largest_shares": {"N196": 0.68}}, {"eV": 0.58, "spin": "down", "filling": 1.0, "share_on_the_near_atoms": 0.9, "largest_shares": {"N196": 0.65}}, {"eV": 3.03, "spin": "down", "filling": 0.0, "share_on_the_near_atoms": 0.95, "largest_shares": {"N196": 0.65}}], "included_correction_for_periodic_images_eV": 0.0}, {"charge": "−1", "net_spin_moment_mu_B": 0, "atoms": [{"atom": "N196", "bonds_angstrom": {"La36": 2.273, "La24": 2.408, "La31": 2.495, "La34": 2.512}, "bond_angles_degrees": [101.9, 103.0, 103.0, 108.2, 109.0, 128.5], "iao_charge": -0.79}], "new_bonds_angstrom": {"La24–N196": 2.41, "La31–N196": 2.49, "La34–N196": 2.51, "La36–N196": 2.27}, "largest_move_of_a_host_atom_angstrom": {"within 5 Å": 0.12, "beyond": 0.13}, "localised_orbitals": [{"eV": 0.97, "spin": "both", "filling": 1.0, "share_on_the_near_atoms": 0.92, "largest_shares": {"N196": 0.67}}, {"eV": 1.04, "spin": "both", "filling": 1.0, "share_on_the_near_atoms": 0.92, "largest_shares": {"N196": 0.65}}, {"eV": 1.11, "spin": "both", "filling": 1.0, "share_on_the_near_atoms": 0.91, "largest_shares": {"N196": 0.64}}], "included_correction_for_periodic_images_eV": 0.02}], "higher_forms_with_the_passivant": {"charge +4": {"HSE06": [{"eV_higher": 0.07, "net_spin_moment_mu_B": 1, "new_bonds_angstrom": {"La2–O160": 2.91, "La7–O166": 3.01, "La8–O81": 2.32, "La14–O176": 3.04, "La17–O89": 2.39, "La18–O55": 2.55, "La19–O168": 2.57, "La19–O190": 2.68, "La20–O73": 2.44, "La24–O177": 2.52, "La24–N196": 2.94, "La25–O64": 2.7, "La31–O79": 2.52, "La31–O134": 2.51, "La33–O170": 3.08, "La34–O62": 2.49, "La34–O168": 2.56, "La36–O126": 2.54, "O126–N196": 1.39, "O142–N196": 1.3}, "broken_bonds_angstrom": {"La8–O168": 4.09, "La8–O195": 3.54, "La10–O81": 3.63, "La10–O195": 3.82, "La11–O168": 3.95, "La14–O79": 4.31, "La17–O48": 3.4, "La17–O142": 5.03, "La19–O131": 3.91, "La19–O177": 3.62, "La20–O126": 5.17, "La24–O142": 3.45, "La27–O55": 4.02, "La27–O142": 3.2, "La31–O126": 3.77, "La33–O81": 3.81, "La34–O64": 4.49}}], "r²SCAN": [{"eV_higher": 0.03, "net_spin_moment_mu_B": 1, "new_bonds_angstrom": {"La2–O160": 2.88, "La7–O166": 3.01, "La8–O81": 2.34, "La14–O176": 3.01, "La17–O89": 2.41, "La18–O55": 2.55, "La19–O190": 2.74, "La24–O177": 2.56, "La24–N196": 2.89, "La25–O64": 2.72, "La31–O79": 2.51, "La31–O134": 2.51, "La33–O170": 3.11, "La34–O168": 2.56, "La36–O126": 2.57, "O126–N196": 1.41, "O142–N196": 1.31}, "broken_bonds_angstrom": {"La8–O168": 4.07, "La8–O195": 3.51, "La10–O81": 3.53, "La11–O168": 3.96, "La14–O79": 4.34, "La17–O48": 3.38, "La17–O142": 4.98, "La19–O131": 3.93, "La19–O177": 3.59, "La20–O126": 5.09, "La24–O142": 3.45, "La27–O55": 4.04, "La31–O126": 3.72, "La33–O81": 3.74, "La34–O64": 4.4}}, {"eV_higher": 0.15, "net_spin_moment_mu_B": 1, "new_bonds_angstrom": {"La2–O160": 2.84, "La3–O142": 3.13, "La8–O81": 2.32, "La14–O176": 2.98, "La17–O89": 2.38, "La18–O55": 2.51, "La19–O190": 2.69, "La24–O177": 2.54, "La25–O64": 2.72, "La31–O79": 2.49, "La31–O134": 2.48, "La31–N196": 2.8, "La33–O170": 3.04, "La34–O142": 2.67, "La34–O168": 2.54, "La36–O126": 2.55, "O126–N196": 1.41, "O142–N196": 1.32}, "broken_bonds_angstrom": {"La8–O168": 3.94, "La8–O195": 3.4, "La10–O81": 3.85, "La11–O168": 4.02, "La14–O79": 4.46, "La17–O48": 3.52, "La17–O142": 5.6, "La19–O131": 3.63, "La19–O177": 3.59, "La20–O126": 5.0, "La27–O55": 4.08, "La27–O142": 3.53, "La31–O126": 3.67, "La31–O142": 3.65, "La33–O81": 4.09, "La34–O64": 4.48}}, {"eV_higher": 0.28, "net_spin_moment_mu_B": 1, "new_bonds_angstrom": {"La1–O142": 2.64, "La2–O160": 2.74, "La6–O138": 2.95, "La7–O166": 2.95, "La8–O81": 2.29, "La14–O56": 2.69, "La14–O176": 2.89, "La16–O66": 2.83, "La17–O89": 2.51, "La18–O55": 2.4, "La24–O126": 2.56, "La25–O64": 2.67, "La27–O81": 2.66, "La31–O79": 2.45, "La31–O134": 2.53, "La34–O142": 2.65, "La34–N196": 2.64, "La36–N196": 2.65, "O126–N196": 1.35, "O142–N196": 1.35}, "broken_bonds_angstrom": {"La1–O126": 3.97, "La8–O66": 3.35, "La8–O168": 3.36, "La10–O81": 4.26, "La14–O79": 4.59, "La17–O142": 4.8, "La19–O168": 3.51, "La20–O126": 5.42, "La24–O142": 4.54, "La27–O55": 4.06, "La27–O142": 5.61, "La33–O81": 4.42, "La34–O64": 4.29, "La34–O126": 3.32}}, {"eV_higher": 0.32, "net_spin_moment_mu_B": 1, "new_bonds_angstrom": {"La2–O160": 2.75, "La7–O166": 2.92, "La8–O81": 2.31, "La14–O56": 2.75, "La14–O176": 2.91, "La16–O66": 2.93, "La17–O89": 2.53, "La18–O55": 2.4, "La24–N196": 2.69, "La25–O64": 2.73, "La27–O81": 2.72, "La31–O79": 2.44, "La31–O134": 2.53, "La36–N196": 2.62, "O126–N196": 1.37, "O142–N196": 1.33}, "broken_bonds_angstrom": {"La8–O66": 3.22, "La8–O168": 3.38, "La10–O81": 4.22, "La14–O79": 4.54, "La17–O142": 5.0, "La19–O168": 3.36, "La20–O126": 4.85, "La27–O55": 4.09, "La27–O142": 3.53, "La31–O126": 3.35, "La33–O81": 4.38, "La34–O64": 4.24}}]}, "charge +3": {"r²SCAN": [{"eV_higher": 0.22, "net_spin_moment_mu_B": 0, "new_bonds_angstrom": {"La2–O160": 2.77, "La7–O166": 2.91, "La8–O81": 2.3, "La14–O56": 2.71, "La14–O176": 2.91, "La16–O66": 2.83, "La17–O89": 2.5, "La18–O55": 2.4, "La24–N196": 2.62, "La25–O64": 2.71, "La27–O81": 2.73, "La31–O79": 2.45, "La31–O134": 2.83, "La31–N196": 2.67, "La34–O142": 2.86, "La36–N196": 2.58, "O126–N196": 1.48, "O142–N196": 1.43}, "broken_bonds_angstrom": {"La8–O66": 3.39, "La8–O168": 3.29, "La10–O81": 4.22, "La14–O79": 4.5, "La17–O142": 5.2, "La19–O168": 3.65, "La20–O126": 4.5, "La27–O55": 4.06, "La27–O142": 3.46, "La33–O81": 4.39, "La34–O64": 4.22}}, {"eV_higher": 0.31, "net_spin_moment_mu_B": 2, "new_bonds_angstrom": {"La2–O160": 2.95, "La8–O81": 2.58, "La14–O176": 3.13, "La24–N196": 2.91, "La31–O79": 2.38, "La36–N196": 2.65, "O126–N196": 1.25}, "broken_bonds_angstrom": {"La8–O168": 3.29, "La10–O81": 3.16, "La14–O79": 4.08, "La20–O126": 4.22, "La31–O70": 3.21}}, {"eV_higher": 0.38, "net_spin_moment_mu_B": 0, "new_bonds_angstrom": {"La2–O160": 2.92, "La7–O166": 3.02, "La8–O81": 2.35, "La14–O176": 3.03, "La17–O89": 2.45, "La18–O55": 2.57, "La19–O190": 2.76, "La24–O177": 2.99, "La24–N196": 2.56, "La25–O64": 2.7, "La31–O79": 2.52, "La31–O134": 2.62, "La34–O168": 2.71, "La36–O126": 2.48, "La36–N196": 2.57, "O126–N196": 1.46, "O142–N196": 1.43}, "broken_bonds_angstrom": {"La8–O168": 4.06, "La8–O195": 3.6, "La10–O81": 3.41, "La11–O168": 3.83, "La14–O79": 4.26, "La17–O48": 3.29, "La17–O142": 4.65, "La19–O131": 3.99, "La19–O177": 3.47, "La20–O126": 5.0, "La27–O55": 4.07, "La31–O126": 3.55, "La33–O81": 3.63, "La34–O64": 4.39}}, {"eV_higher": 0.44, "net_spin_moment_mu_B": 2, "new_bonds_angstrom": {"La2–O160": 2.8, "La7–O166": 2.99, "La8–O81": 2.43, "La10–O195": 2.77, "La14–O56": 2.72, "La14–O176": 3.07, "La18–O55": 2.74, "La24–N196": 3.06, "La25–O64": 2.8, "La31–O79": 2.42, "La35–O178": 2.78, "La36–N196": 2.67, "O126–N196": 1.26}, "broken_bonds_angstrom": {"La8–O178": 3.5, "La10–O81": 3.27, "La14–O79": 4.2, "La20–O126": 3.95, "La27–O55": 3.75, "La33–O81": 3.52, "La34–O64": 4.06}}, {"eV_higher": 0.6, "net_spin_moment_mu_B": 0, "new_bonds_angstrom": {"La2–O160": 2.92, "La7–O166": 2.86, "La8–O81": 2.36, "La14–O176": 2.96, "La18–O55": 2.74, "La24–N196": 2.62, "La25–O64": 2.67, "La31–O79": 2.47, "La34–O168": 2.47, "La34–N196": 2.73, "La36–O126": 2.59, "O126–N196": 1.24}, "broken_bonds_angstrom": {"La8–O168": 3.87, "La8–O195": 3.83, "La10–O81": 3.33, "La11–O168": 4.02, "La14–O79": 4.14, "La16–O87": 3.32, "La20–O126": 4.95, "La27–O55": 3.81, "La31–O126": 3.61, "La33–O81": 3.59, "La34–O64": 4.55}}, {"eV_higher": 0.66, "net_spin_moment_mu_B": 0, "new_bonds_angstrom": {"La1–N196": 2.51, "La2–O160": 2.97, "La8–O81": 2.59, "La31–O79": 2.49, "La36–N196": 2.42, "O70–N196": 1.52, "O126–N196": 1.42}, "broken_bonds_angstrom": {"La8–O168": 3.34, "La10–O81": 3.18, "La14–O79": 4.04, "La19–O177": 3.33, "La20–O126": 3.74}}, {"eV_higher": 1.5, "net_spin_moment_mu_B": 2, "new_bonds_angstrom": {"La2–O160": 2.95, "La7–O166": 3.0, "La8–O81": 2.34, "La14–O176": 3.05, "La17–O89": 2.39, "La18–O55": 2.61, "La19–O190": 2.73, "La24–O177": 2.54, "La24–N196": 2.88, "La25–O64": 2.71, "La31–O79": 2.59, "La31–O134": 2.52, "La34–O168": 2.55, "La36–O126": 2.55, "O126–N196": 1.41, "O142–N196": 1.31}, "broken_bonds_angstrom": {"La8–O168": 4.11, "La8–O195": 3.52, "La10–O81": 3.46, "La11–O168": 3.87, "La14–O79": 4.29, "La17–O48": 3.4, "La17–O142": 4.93, "La19–O131": 3.95, "La19–O177": 3.63, "La20–O126": 4.97, "La24–O142": 3.51, "La27–O55": 4.03, "La31–O126": 3.68, "La33–O81": 3.63, "La34–O64": 4.47}}]}, "charge +2": {"r²SCAN": [{"eV_higher": 0.03, "net_spin_moment_mu_B": 1, "new_bonds_angstrom": {"La2–O160": 2.9, "La6–O176": 2.83, "La8–O81": 2.52, "La10–O195": 2.81, "La14–O56": 2.91, "La17–O89": 2.47, "La18–O55": 2.79, "La24–O177": 3.04, "La24–N196": 2.53, "La31–O79": 2.6, "La34–N196": 3.09, "La35–O178": 2.64, "La36–N196": 2.52, "O142–N196": 1.35}, "broken_bonds_angstrom": {"La6–O137": 3.35, "La8–O178": 3.64, "La10–O81": 3.19, "La14–O79": 4.27, "La17–O142": 4.57, "La19–O177": 3.18, "La24–O62": 3.19, "La27–O55": 3.61, "La33–O81": 3.23}}, {"eV_higher": 0.13, "net_spin_moment_mu_B": 1, "new_bonds_angstrom": {"La7–O166": 2.95, "La24–N196": 2.57, "La25–O64": 2.73, "La31–N196": 2.92, "La36–O126": 2.51, "La36–N196": 2.53, "O126–N196": 1.35}, "broken_bonds_angstrom": {"La20–O126": 5.04, "La31–O126": 3.47, "La34–O64": 4.06}}, {"eV_higher": 0.21, "net_spin_moment_mu_B": 1, "new_bonds_angstrom": {"La2–O160": 2.83, "La7–O166": 2.99, "La8–O81": 2.45, "La10–O195": 2.76, "La14–O56": 2.72, "La14–O176": 3.12, "La18–O55": 2.88, "La25–O64": 2.71, "La31–O79": 2.5, "La34–N196": 2.61, "La35–O178": 2.7, "La36–N196": 2.49, "O126–N196": 1.36}, "broken_bonds_angstrom": {"La8–O178": 3.56, "La10–O81": 3.25, "La14–O79": 4.17, "La20–O126": 3.73, "La27–O55": 3.71, "La33–O81": 3.52, "La34–O64": 4.0}}, {"eV_higher": 0.26, "net_spin_moment_mu_B": 1, "new_bonds_angstrom": {"La2–O160": 2.91, "La8–O81": 2.44, "La14–O56": 2.86, "La14–O176": 3.1, "La18–O55": 3.12, "La24–N196": 3.14, "La31–O79": 2.48, "La36–N196": 2.44, "O126–N196": 1.35}, "broken_bonds_angstrom": {"La8–O168": 3.29, "La10–O81": 3.37, "La14–O79": 4.15, "La20–O126": 3.97, "La27–O55": 3.52, "La33–O81": 3.41}}, {"eV_higher": 2.18, "net_spin_moment_mu_B": 1, "new_bonds_angstrom": {"La2–O160": 2.79, "La7–O166": 3.01, "La8–O81": 2.29, "La14–O56": 2.73, "La14–O176": 2.92, "La16–O66": 2.76, "La17–O89": 2.49, "La18–O55": 2.45, "La24–N196": 2.59, "La25–O64": 2.63, "La27–O81": 2.75, "La31–O79": 2.52, "La31–O134": 2.84, "La31–N196": 2.59, "La34–O142": 2.82, "La36–O126": 2.49, "La36–N196": 2.56, "O126–N196": 1.52, "O142–N196": 1.42}, "broken_bonds_angstrom": {"La8–O66": 3.53, "La8–O168": 3.24, "La10–O81": 4.19, "La14–O79": 4.48, "La17–O142": 5.21, "La19–O168": 3.61, "La20–O126": 4.97, "La22–O137": 3.19, "La27–O55": 4.04, "La27–O142": 3.51, "La31–O126": 3.26, "La33–O81": 4.4, "La34–O64": 4.33}}, {"eV_higher": 2.24, "net_spin_moment_mu_B": 1, "new_bonds_angstrom": {"La2–O160": 2.91, "La8–O81": 2.37, "La14–O56": 2.9, "La14–O176": 3.07, "La17–O89": 2.5, "La18–O55": 2.7, "La24–N196": 2.54, "La31–O79": 2.62, "La31–O134": 3.0, "La31–N196": 2.55, "La36–O126": 2.46, "La36–N196": 2.54, "O126–N196": 1.5, "O142–N196": 1.42}, "broken_bonds_angstrom": {"La8–O168": 3.51, "La8–O195": 3.23, "La10–O81": 3.47, "La14–O79": 4.29, "La17–O142": 4.86, "La19–O168": 3.4, "La20–O126": 5.08, "La27–O55": 3.77, "La31–O126": 3.15, "La33–O81": 3.51}}]}, "charge +1": {"r²SCAN": [{"eV_higher": 0.26, "net_spin_moment_mu_B": 0, "new_bonds_angstrom": {"La7–O166": 2.91, "La24–N196": 2.38, "La25–O64": 2.71, "La31–N196": 2.61, "La36–O126": 2.58, "La36–N196": 2.46, "O126–N196": 1.46}, "broken_bonds_angstrom": {"La20–O126": 4.67, "La34–O64": 3.99}}, {"eV_higher": 0.35, "net_spin_moment_mu_B": 0, "new_bonds_angstrom": {"La2–O160": 2.93, "La7–O166": 2.92, "La8–O81": 2.51, "La14–O56": 2.91, "La14–O176": 3.14, "La18–O55": 3.13, "La24–N196": 2.4, "La25–O64": 2.72, "La31–O79": 2.7, "La31–N196": 2.68, "La36–O126": 2.58, "La36–N196": 2.48, "O126–N196": 1.46}, "broken_bonds_angstrom": {"La10–O81": 3.34, "La14–O79": 4.02, "La20–O126": 4.7, "La24–O62": 3.18, "La27–O55": 3.52, "La33–O81": 3.32, "La34–O64": 4.0}}, {"eV_higher": 0.45, "net_spin_moment_mu_B": 0, "new_bonds_angstrom": {"La24–N196": 3.18, "La36–N196": 2.33, "O126–N196": 1.49}, "broken_bonds_angstrom": {"La20–O126": 3.61}}, {"eV_higher": 0.49, "net_spin_moment_mu_B": 0, "new_bonds_angstrom": {"La2–O160": 2.88, "La7–O166": 2.98, "La8–O81": 2.52, "La10–O195": 2.8, "La14–O56": 2.74, "La17–O89": 2.51, "La18–O55": 2.86, "La24–N196": 2.48, "La25–O64": 2.68, "La31–O79": 2.61, "La34–N196": 2.44, "La35–O178": 2.64, "La36–O142": 2.45, "O142–N196": 1.48}, "broken_bonds_angstrom": {"La8–O178": 3.58, "La10–O81": 3.21, "La14–O79": 4.32, "La17–O142": 3.67, "La24–O62": 3.17, "La27–O55": 3.53, "La27–O142": 3.8, "La33–O81": 3.33, "La34–O64": 4.08}}, {"eV_higher": 0.91, "net_spin_moment_mu_B": 0, "new_bonds_angstrom": {"La8–O81": 3.05, "La24–N196": 2.41, "La31–N196": 2.46, "La36–N196": 2.39, "O142–N196": 1.53}, "broken_bonds_angstrom": {"La8–O168": 3.18, "La34–O62": 3.43}}, {"eV_higher": 1.58, "net_spin_moment_mu_B": 2, "new_bonds_angstrom": {"La24–N196": 2.64, "La31–N196": 2.84, "La34–N196": 2.66, "La36–N196": 2.59}, "broken_bonds_angstrom": {"La34–O62": 3.38}}]}}, "run_times": ["r²SCAN relaxation in our DFT code, 16 runs (194 to 195 atoms): 83 to 1,485 s each on 16 vCPUs (AMD EPYC, AMD EPYC 9755, Intel Xeon, Intel Xeon 6975P-C, Intel Xeon Platinum 8488C).", "search of the defect's forms with the learned potential PET-MAD, 4 runs (194 to 195 atoms): 84 to 297 s each on 16 vCPUs (AMD EPYC, Intel Xeon).", "r²SCAN single point with a search for lower states in our DFT code, 4 runs (194 to 195 atoms): 114 to 1,435 s each on 16 vCPUs (AMD EPYC, AMD EPYC 9755).", "r²SCAN rough single points on the proposed forms in our DFT code, 5 runs (194 to 195 atoms): 71 to 279 s each on 16 vCPUs (AMD EPYC, AMD EPYC 9755, Intel Xeon, Intel Xeon Platinum 8259CL).", "relaxations with a learned potential, and not DFT, 19 runs (194 to 195 atoms): 6 to 19 s each on one shared H100.", "HSE06 relaxation in our DFT code, 8 runs (194 to 195 atoms): 438 to 4,666 s each on 16 vCPUs (AMD EPYC, AMD EPYC 9755, Intel Xeon).", "HSE06 single point with a search for lower states in our DFT code (195 atoms): 28 s on one H200.", "HSE06 single point with a search for lower states in our DFT code, 3 runs (194 atoms): 490 to 1,135 s each on 32 vCPUs (AMD EPYC, Intel Xeon).", "r²SCAN relaxation in our DFT code, 61 runs (195 atoms): 12 to 37 s each on one H100.", "r²SCAN single point with a search for lower states in our DFT code, 9 runs (195 atoms): 12 to 24 s each on one H100.", "HSE06 relaxation in our DFT code, 9 runs (195 atoms): 20 to 46 s each on one H100.", "HSE06 single point with a search for lower states in our DFT code, 7 runs (195 atoms): 30 to 85 s each on one H100.", "HISS single point with a search for lower states in our DFT code, 3 runs (194 atoms): 544 to 1,675 s each on 32 vCPUs (AMD EPYC, Intel Xeon).", "HISS single point with a search for lower states in our DFT code (195 atoms): 43 s on one H200.", "TASK single point with a search for lower states in our DFT code, 4 runs (194 to 195 atoms): 116 to 3,155 s each on 16 vCPUs (AMD EPYC, Intel Xeon).", "HISS single point with a search for lower states in our DFT code, 7 runs (195 atoms): 44 to 87 s each on one H100.", "TASK single point with a search for lower states in our DFT code, 7 runs (195 atoms): 12 to 22 s each on one H100."]}